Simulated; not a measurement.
{"material": "amorphous La₈₁Si₁₉ oxide", "nominal_atomic_percent": {"La": 31.21, "O": 61.46, "Si": 7.32}, "how_its_cells_were_made": "The learned potential PET-MAD-S 1.6 cooled 6 melts of about 102 atoms (starting temperature 3700 to 3800 K) at 80 to 83 K/ps, with its pressure corrected to DFT's, to 45% of their starting temperature, and then to 300 K in a few ps. VASP, in r²SCAN+rVV10 without spin, then relaxed each glass's atoms and volume at 0 K. Springs kept the hot anions from pairing. So fast a quench leaves more disorder than a real glass has, and the composition may really crystallise or unmix.", "cell": "Number 1 of 6. One cell's values scatter about the glass's.", "atoms_in_the_cell": {"La": 32, "O": 62, "Si": 7}, "structure": {"method": "A learned potential's quench, last relaxed in r²SCAN+rVV10 by our DFT code.", "cubic_cell_side_angstrom": 11.715, "positions_angstrom": {"La": [[5.98, 6.33, 7.39], [0.6, 2.06, 9.79], [3.69, 4.8, 4.34], [2.58, 10.25, 0.12], [9.31, 5.2, 9.13], [6.96, 10.38, 2.67], [1.19, 2.27, 5.76], [10.2, 9.14, 3.66], [3.15, 4.11, 8.06], [0.48, 1.46, 2.21], [7.82, 1.95, 0.45], [11.2, 5.16, 4.06], [11.24, 10.61, 7.67], [9.3, 1.39, 4.69], [4.25, 1.29, 2.41], [2.09, 10.04, 3.48], [4.58, 7.55, 1.4], [7.65, 10.22, 6.13], [8.82, 7.37, 0.45], [4.45, 1.36, 10.19], [4.98, 8.5, 4.88], [1.6, 7.12, 6.51], [8.92, 1.35, 8.38], [10.47, 4.25, 0.6], [2.79, 4.11, 0.71], [7.62, 6.03, 3.61], [6.22, 4.93, 11.69], [3.78, 9.63, 8.51], [0.31, 7.85, 10.07], [7.61, 8.84, 9.29], [10.14, 10.8, 11.59], [5.36, 1.41, 5.88]], "O": [[6.82, 6.68, 1.48], [7.68, 11.35, 11.36], [7.64, 6.64, 10.19], [4.04, 11.6, 7.17], [5.86, 10.95, 4.74], [2.84, 2.96, 10.13], [2.83, 11.43, 9.95], [5.22, 2.45, 8.02], [7.26, 8.47, 4.0], [1.27, 5.02, 5.44], [1.41, 11.71, 6.75], [0.53, 7.73, 3.94], [5.18, 11.56, 0.49], [1.22, 8.91, 8.17], [10.68, 6.06, 10.93], [2.19, 6.21, 9.19], [0.0, 10.94, 3.35], [5.56, 4.63, 9.25], [5.67, 10.55, 9.78], [3.01, 0.34, 4.72], [8.8, 10.91, 4.19], [11.24, 2.75, 3.95], [5.8, 6.14, 5.01], [6.88, 2.3, 9.93], [9.75, 5.94, 2.25], [9.6, 6.55, 5.18], [1.16, 3.04, 7.83], [2.55, 2.79, 2.72], [7.65, 3.83, 7.88], [10.08, 8.92, 6.19], [0.69, 2.97, 0.37], [10.27, 3.14, 9.58], [7.12, 3.84, 1.98], [10.51, 1.08, 6.63], [8.34, 7.28, 7.44], [0.44, 9.76, 11.46], [3.41, 3.03, 5.96], [2.33, 0.05, 1.84], [7.62, 0.95, 6.39], [2.86, 9.63, 5.85], [8.03, 3.43, 4.36], [6.37, 9.14, 0.21], [8.69, 10.64, 8.18], [1.29, 5.64, 2.42], [5.42, 2.94, 3.92], [10.91, 6.73, 7.57], [4.34, 5.39, 2.08], [3.95, 5.98, 11.22], [3.01, 7.2, 3.93], [10.83, 0.2, 9.55], [4.74, 2.65, 0.53], [2.04, 8.19, 1.76], [9.97, 1.45, 0.99], [8.43, 4.19, 11.38], [7.13, 1.36, 2.8], [2.9, 8.29, 10.62], [9.16, 9.4, 1.63], [3.67, 6.15, 6.67], [4.49, 9.5, 2.72], [4.67, 7.4, 9.07], [5.86, 8.79, 7.1], [9.71, 8.82, 10.33]], "Si": [[6.92, 2.93, 3.29], [2.83, 11.26, 6.14], [6.39, 3.32, 8.74], [9.75, 7.36, 6.61], [1.7, 7.12, 2.93], [3.45, 6.88, 9.98], [6.2, 10.63, 11.33]]}}, "density": {"method": "The volume that VASP's r²SCAN+rVV10 gave after the learned potential's quench.", "known_error": "It was 4% from the measured density (root mean square) in 45 oxide glasses and dense films.", "g_per_cm3": 5.82}, "thermal_conductivity": {"method": "Calculated by the harmonic theory of Allen and Feldman, in r²SCAN+rVV10 without spin, by our plane-wave PAW DFT code. That relaxed the cell's atoms again at its volume, to 0.003 eV/Å, and found its force constants by perturbation theory, at 500 eV and Γ. They were interpolated to 4×4×4 wavevectors, with the long-ranged forces of the Born charges. A mode's diffusivity sums its couplings to the others by the heat flux, and we gave that sum's delta function a Gaussian's standard deviation of 0.84 meV, which is four spacings of the lower half of the modes. The modes have Bose–Einstein statistics, and the structure is frozen at every temperature. Anharmonicity, the long free paths of sound waves, any electrons' heat and a film's interfaces are left out.", "known_error": "It usually reads low, and it failed its check on films. For about 55 bulk oxide glasses at room temperature, it gave a median 0.8 of the measured value, and 0.65 to 1.1 for eight in ten. About a quarter of those were measured as diffusivities, which we multiplied by our own heat capacities. For 19 oxide and nitride films the median was 0.8 too, but that range was 0.5 to 1.6, and it predicted the changes between one laboratory's films no better than assuming none. In–Zn and In–Ga–Zn oxides read 0.45 to 0.75, and no oxide of Hf or Zr could be checked. Other temperatures are nearly unchecked, and the cold values can be much lower still, as Si₃N₄'s was at 100 K.", "cautions": ["Some of these results are doubtful; see the notes after them."], "at_300_k_w_per_m_k": 0.691, "along_x_y_and_z_at_300_k_w_per_m_k": [0.713, 0.689, 0.672], "by_temperature_w_per_m_k": {"100 K": 0.404, "150 K": 0.527, "200 K": 0.606, "250 K": 0.657, "300 K": 0.691, "400 K": 0.732, "500 K": 0.754, "600 K": 0.767}, "notes_on_the_results": {"cautions": ["In this cell, some interpolated modes away from Γ are imaginary, and are left out."]}}, "dielectric_response": {"method": "Perturbation theory in r²SCAN+rVV10 by our DFT code, on a shifted 2×2×2 mesh, with the ions' part from the harmonic modes at Γ. One soft mode can dominate that part in a cell.", "known_error": "These weren't themselves checked against measurements. In 356 oxide cells both constants were a median 2% above those of a method in VASP, whose static constant erred by about 25% against measured oxides. That one was 1.6 to 1.8 times too high for five of nine films with much La or Zr, and only 0.4 to 0.6 of the four highest measured constants, those of Nb₂O₅, SrTa₂O₆, LaLuO₃ and a bismuth borate.", "electronic_dielectric_constant": 3.98, "static_dielectric_constant": 25.5, "mean_born_charges_e": {"La": 4.04, "O": -2.43, "Si": 3.06}}, "run_times": ["r²SCAN+rVV10 relaxation, perturbation theory with a field and Allen–Feldman sums in our DFT code (101 atoms): 622 s on 16 vCPUs (AMD EPYC)."]}